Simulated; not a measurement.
{"formula": "BaCaTaN3", "space_group": "Cmcm", "property": "orbital make-up of the electronic states", "method": {"name": "r²SCAN, with Löwdin's projections of the states", "program": "our DFT code", "known_error": "In our tests on 61 crystals, our DFT code and VASP agreed within 0.05 eV on a centre and 1 point on a share nine times in ten, but another choice of orbitals often changes a share by 10 to 60% of itself, and typically moves a centre by 0.1 eV, or by 0.3 for an early metal's d and 0.7 for a metal's p."}, "notes": ["Our DFT code projects the states on free atoms' orbitals, made orthogonal by Löwdin's method, and our own script averages over energy, so counts and shares are approximate.", "A shell's centre is the mean energy of the middle 80% of its filled states, over all its element's atoms, and its marks are the means around their 10% and 90% points. Its count includes its share of the bonds, so a formally empty shell has one too.", "What a shell has below the lowest energy that is counted, as in the 2s bands of N, O and F, is left out, so its count can be short.", "Energies are from the valence-band top, and states are counted down to −12 eV, or −17 for Ba 5p. A shell may have gaps between its marks, so its centre is a mean and needn't be a level. Weight in a distant band can pull a mark far out, and the centre too.", "The shares of the highest filled and the lowest empty state are means over any states that are degenerate with them. Those within 0.3 eV can differ, since a flatter band nearby can outweigh that state.", "The rest of the states lies in shells that aren't named, such as most elements' outer s, or in no orbital, as between the atoms. Most metals' empty p shells aren't projected on, so their neighbours' counts and shares take in part of that weight.", "The empty d shells of Ba and Ca are projected on for the shares, and not for the counts.", "The d shells of Ba and Ca are wide enough to take in part of the neighbours' states, so their weight in the filled states can be too high.", "These states are calculated without spin–orbit coupling, which would split Ba 5p and Ta 5d.", "The remaining notes are on the crystal's structure and ground state.", "The gap in r²SCAN is typically 20 to 30% too narrow, by our tests."], "structure": {"cell": {"a": 6.022, "b": 11.388, "c": 5.809}, "sites": [["Ba", "4c", 0, 0.2468, 0.25], ["Ca", "4c", 0, 0.9299, 0.25], ["Ta", "4c", 0, 0.5544, 0.25], ["N", "4c", 0, 0.7222, 0.25], ["N", "8e", 0.2766, 0, 0]], "relaxed_in": "r²SCAN", "starting_structure": "a calculated one from the Alexandria database"}, "values": {"filled_shells": {"Ba 5p": {"electrons_per_atom": 5.9, "centre_eV": -12.9, "lower_mark_eV": -13.7, "upper_mark_eV": -12.0}, "Ta 5d": {"electrons_per_atom": 2.8, "centre_eV": -3.07, "lower_mark_eV": -4.1, "upper_mark_eV": -1.9}, "N 2p": {"electrons_per_atom": 4.4, "centre_eV": -2.01, "lower_mark_eV": -3.7, "upper_mark_eV": -0.5}}, "shares_within_0.3_eV_of_the_valence_band_top_percent": {"N 2p": 90, "Ba 5d": 3, "Ca 3d": 2, "Ta 5d": 2, "the rest": 4}, "shares_within_0.3_eV_of_the_conduction_band_bottom_percent": {"Ba 5d": 39, "Ta 5d": 36, "Ca 3d": 10, "N 2p": 8, "the rest": 6}, "shares_of_the_highest_filled_state_percent": {"N 2p": 94, "Ta 5d": 1, "Ca 3d": 1, "Ba 5d": 1, "the rest": 4}, "shares_of_the_lowest_empty_state_percent": {"Ba 5d": 93, "Ca 3d": 2, "Ta 5d": 1, "the rest": 4}}, "ground_state": {"method": "r²SCAN", "program": "our DFT code", "energy_above_hull_meV_per_atom": 8, "magnetic_order": "none"}, "notes_on_the_results": {"notes": ["The highest energy at which Ba 5p holds most of the states is −11.99 eV, with no empty range between that and the next filled states."]}, "run_times": {"this_property": ["Our DFT code, r²SCAN single point with density of states, 2 runs (12 atoms, 5×5×5 k-mesh, 1,210-point k-mesh for the density of states): 20 to 22 s each on 16 vCPUs (AMD EPYC).", "Of these, the runs added for the analysis of the shells (methods run: r²SCAN) used 5.9 vCPU-minutes.", "Of these, the runs added for the analysis of the band edges (methods run: r²SCAN) used 5.3 vCPU-minutes.", "A calculation may also rest on runs that weren't added for it."]}}